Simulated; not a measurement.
{"formula": "KBe3NiF9", "space_group": "P-6c2", "property": "magnetic ground state among collinear orders", "method": {"name": "r²SCAN+U (U = 2.4 eV on Ni)", "program": "dft", "known_error": "On oxides and halides with a U in our tests, it told rightly whether a magnet has a net moment or is an antiferromagnet in 158 of 184, missed measured ordered moments by 0.3 μB on average, and gave an order to 10 of 11 that really have none. Its competing phases and elements may have used any of our builds. Put on one zero, their energies agreed within 0.13 meV per atom in nine of ten, but about one magnetic run in fifty ended in another state."}, "notes": ["The moments are spins alone, and a site's is that within a sphere whose radius is about 0.4 of its atom's shortest bond.", "In our tests on five chlorides and bromides, the gap in r²SCAN with a U was up to 1.5 eV too narrow. We have tested no fluoride, whose gap may be several eV too narrow."], "caution": "Some of these results are doubtful; see the notes after them.", "structure": {"cell": {"a": 6.547, "c": 9.594}, "sites": [["K", "2a", 0, 0, 0], ["Be", "6k", 0.4484, 0.0541, 0.25], ["Ni", "2c", "1/3", "2/3", 0], ["F", "6k", 0.4223, 0.2814, 0.25], ["F", "12l", 0.0836, 0.4115, 0.1175]], "relaxed_in": "r²SCAN+U (U = 2.4 eV on Ni)", "starting_structure": "a guess, made by putting other elements into another crystal's structure, and relaxing or resizing it with learned potentials"}, "values": {"magnetic_order": "antiferromagnetic", "kind_of_order_is_decided_in_this_method": false, "net_moment_μB_per_formula_unit": 0.0, "site_moments_μB": {"Ni": [1.77, -1.77]}, "list_of_orders": [{"order": "spins opposed in all of the Ni–Ni pairs at 4.80 Å and 2/3 at 6.55 Å", "energy_meV_per_magnetic_atom": -0.1}, {"order": "the ground state's order (spins opposed in all of the Ni–Ni pairs at 4.80 Å and none at 6.55 Å)", "energy_meV_per_magnetic_atom": -0.1}, {"order": "spins opposed in half of the Ni–Ni pairs at 4.80 Å and none at 6.55 Å", "energy_meV_per_magnetic_atom": -0.1}, {"order": "spins opposed in half of the Ni–Ni pairs at 4.80 Å and 2/3 at 6.55 Å", "energy_meV_per_magnetic_atom": -0.1}, {"order": "parallel spins", "energy_meV_per_magnetic_atom": 0}]}, "ground_state": {"method": "r²SCAN+U", "program": "dft", "energy_above_hull_meV_per_atom": 0}, "notes_on_the_results": {"notes": ["By their coarse meshes of k-points, the list's energies can be several meV off.", "The lowest orders that were compared lie within 1 meV per magnetic atom of each other, so in this method the crystal would order only below about 10 K, if at all, unless other pairs of spins couple more strongly.", "The magnetic order is undecided, since the lowest states are too close to rank with confidence. One of them has a net moment of 2.0 μB per formula unit, and the values are for another. Spins are opposed in all of the Ni–Ni pairs at 4.80 Å and in none at 6.55 Å. The spins form alternating (001) layers, 4.8 Å apart.", "This is the lowest state found from seven collinear starts. The list's distances and energies, per Ni, are from rougher runs with fewer k-points, on the structure relaxed from parallel spins. With the full k-points, and relaxed only where that promised a gain, this state lies 0.1 meV per Ni below parallel spins. Relaxing this order promised next to no gain, so its structure is the one to which the parallel start relaxed. The gap depends on the order: in r²SCAN+U and on the same k-points, another state, with a net moment of 2.0 μB per formula unit, has a gap that is 0.11 eV narrower. The list leaves out further states, from 0.0 up."]}}